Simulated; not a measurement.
{"formula": "C20H18N8NiS4", "space_group": "P-1", "property": "refractive index and optical absorption", "method": {"name": "r²SCAN+rVV10 by independent particles, moved to HSE06's gap, without excitons, local fields, phonons or spin–orbit coupling", "program": "dft", "known_error": "In our tests on three crystals of molecules or rare-gas atoms the refractive index was 6 to 9% too high, partly because their relaxed cells are denser than the measured ones."}, "notes": ["The onsets rest on HSE06's gap, which is too narrow in such crystals, and leave out excitons, which lower a real edge and so take back much of that error, or reverse it. In our two tests, that gap lay 0.3 and 0.4 eV above the measured edge of absorption.", "Coordinates of k are in the reciprocal axes of the conventional cell."], "caution": "Some of these results are doubtful; see the notes after them.", "values": {"refractive_index_at_long_wavelengths": 1.99, "electronic_permittivity": 3.98, "refractive_index_at_589_nm": 2.28, "refractive_index_at_589_nm_by_polarisation": {"at 32° from a": 1.76, "at 20° from c": 2.39, "at 19° from b": 2.61}, "birefringence_at_long_wavelengths": 0.509, "birefringence_at_589_nm": 0.849, "abbe_number": null, "onset_of_direct_absorption_at_1_per_μm_eV": 2.14, "onset_above_band_gap_eV": 0.08, "onset_of_direct_absorption_at_10_per_μm_eV": 2.35, "direct_absorption_at_589_nm_per_μm": 0, "efficiency_of_an_ideal_solar_cell_0.5_μm_thick_by_direct_absorption_percent": 15.9}, "structure": {"cell": {"a": 7.307, "b": 9.104, "c": 9.481, "alpha": 92.6, "beta": 106.2, "gamma": 108.43}, "sites": [["Ni", "1a", 0, 0, 0], ["C", "2i", 0.0907, 0.1457, 0.3211], ["C", "2i", 0.1165, 0.2568, 0.4392], ["C", "2i", 0.1557, 0.0195, 0.339], ["C", "2i", 0.2509, 0.9873, 0.4785], ["C", "2i", 0.2617, 0.5106, 0.0191], ["C", "2i", 0.2686, 0.5252, 0.8769], ["C", "2i", 0.3614, 0.6182, 0.2886], ["C", "2i", 0.3728, 0.6346, 0.135], ["C", "2i", 0.4929, 0.7719, 0.0999], ["C", "2i", 0.4978, 0.7825, 0.9564], ["N", "2i", 0.1334, 0.3529, 0.5315], ["N", "2i", 0.3301, 0.9564, 0.5916], ["N", "2i", 0.3855, 0.6606, 0.8478], ["N", "2i", 0.3994, 0.6742, 0.7055], ["H", "2i", 0.1671, 0.4003, 0.0394], ["H", "2i", 0.1843, 0.4329, 0.7834], ["H", "2i", 0.2032, 0.578, 0.2874], ["H", "2i", 0.2878, 0.5812, 0.6342], ["H", "2i", 0.4424, 0.7287, 0.3628], ["H", "2i", 0.4097, 0.1148, 0.0768], ["H", "2i", 0.416, 0.1273, 0.8158], ["H", "2i", 0.3834, 0.7779, 0.6772], ["H", "2i", 0.4249, 0.5297, 0.3327], ["S", "2i", 0.0326, 0.8278, 0.8552], ["S", "2i", 0.1208, 0.8922, 0.1844]], "relaxed_in": "r²SCAN+rVV10", "starting_structure": "a measured one from the Crystallography Open Database"}, "ground_state": {"method": "r²SCAN+rVV10", "program": "dft", "energy_above_hull_meV_per_atom": 283, "magnetic_order": "none"}, "notes_on_the_results": {"notes": ["Every transition is moved up by 0.88 eV, which makes the least direct gap 2.13 eV, as in HSE06. The band gap in HSE06 is 2.06 eV, and without phonons nothing is absorbed between the two.", "The transition across r²SCAN+rVV10's least direct gap, at the zone-boundary point k = (0.5, 0, 0), is forbidden or nearly so: its Kane energy 2|p|²/m is under 0.01 eV. The first transition at that point whose mean Kane energy is 1 eV or more lies 2.41 eV higher.", "Some polarisation reaches 1 per μm at 2.13 eV, but from 2.79 to 3.05 eV none does, and only at 3.16 eV do they all. The first polarisation lies at 15° from b and the last nearly perpendicular to the ac plane, 24° apart. In between, the strongest absorption falls back to 0.00 per μm, at 2.88 eV.", "Up to 9 eV, the mean ε₂, smoothed by 0.1 eV, has 5 peaks, of which the lowest in energy and the most prominent are 1.6 at 2.4 eV, 2.6 at 3.4 eV, 4.8 at 4.6 eV and 3.2 at 6.6 eV.", "The mean index doesn't rise from 656 nm to 486, where it is 2.15 and 1.96, so it has no Abbe number.", "Sunlight (AM1.5G) offers 13.3 mA/cm² above the band gap of 2.06 eV, of which a film 500 nm thick on a mirror, with no reflection at its front, absorbs 9.8 by direct transitions. With only the radiative loss of a perfect absorber with that gap, a film's efficiency would be 15.9%.", "A weaker band lies below the main absorption, and the onset at 1 per μm may be either's.", "The remaining notes are on the crystal's structure and ground state.", "Its volume ends 7% smaller than in the measured structure from which it began. The calculation leaves out thermal and zero-point expansion.", "In our tests on crystals of molecules, so narrow a gap in r²SCAN+rVV10 was typically 40 to 50% narrower than HSE06's."]}, "run_times": {"this_property": ["HSE06 single point with band energies (51 atoms, 24 k-points, bands at 6 k-points): 41 s on 32 vCPUs (AMD EPYC).", "r²SCAN+rVV10 single point with independent-particle optics (51 atoms, 36 k-points, 227 bands, k·p interpolation between the k-points): 46 s on 16 vCPUs (AMD EPYC).", "r²SCAN+rVV10 single point with independent-particle optics (51 atoms, 36 k-points, 1 k-point for the optics, 68 empty bands): 47 s on 16 vCPUs (AMD EPYC).", "Together these used 47 vCPU-minutes."]}}